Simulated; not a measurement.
{"formula": "Ba5Pt2O9", "space_group": "P321", "property": "point defect", "of": {"defect": "interstitial O"}, "method": {"name": "r²SCAN supercell at one k-point, searched from several starting structures in PBEsol, relaxed in VASP, given its energies by single points in our DFT code, corrected for its size, and set against HSE06's band edges", "program": "VASP 6.6.1 for the supercells' structures, with our DFT code for their energies, our DFT code for the band edges and the permittivity, and pydefect 0.10.1 for the correction", "known_error": "This sort of defect wasn't checked systematically, but donors' levels deeper than 0.1 eV were 0.4 eV from measured ones on average, and anion vacancies' 0.6 eV; formation energies were 0.5 eV off for Schottky and Frenkel pairs, nearly all in halides, and a like calculation of neutral oxygen vacancies was 0.8 eV off. All those tests but the oxygen vacancies' had VASP's energies for the supercells, and not our DFT code's. The cells weren't relaxed again in our DFT code, which would usually change the energies only slightly. A capture's relaxation and emission peak are more sensitive to that."}, "notes": ["Charges from 0 to −2 were calculated, in a supercell of 96 atoms whose images lie 10.2 Å apart. There, at one mean-value k-point, away from Γ, VASP relaxed eleven defect structures with PBEsol, and then, with r²SCAN, the best at each charge that the defect held. A relaxation stops, often at its first step in the second functional, once it is predicted to gain under 4 meV more in the first or 8 meV in the second, and that gain is counted. One that runs out of steps may have up to 50 meV left. The size correction (after Kumagai and Oba) uses a static permittivity of 16.1 to 19.2 by axis.", "Each charge's spin was chosen at a k-point that splits degenerate levels, and in PBEsol unless another came close there, so a higher one may be the true one. Only its likeliest places were calculated, so a lower one may have been missed. Only the nearest neighbours are listed, so longer bonds may be left out. In such a compound of Pt, HSE06's gap may be too wide as well as too narrow, and the levels' depths err with it. The edges' error also passes into the formation energies of charged states, and of those with a shallow or localised carrier.", "The remaining notes are on the crystal's structure and ground state.", "In our tests on compounds of Rh, Ir, Pd, Pt or Au with oxygen or a halogen, the gap in r²SCAN was typically 30 to 50% narrower than HSE06's, which may itself be too wide.", "With spin–orbit coupling a gap in r²SCAN is usually too narrow, so it needn't be nearer the real one than the gap without."], "caution": "The crystal's structure or ground state is in some doubt; see the notes after the results.", "structure": {"cell": {"a": 10.188, "c": 8.926}, "sites": [["Ba", "1a", 0, 0, 0], ["Ba", "2d", "1/3", "2/3", 0.2466], ["Ba", "3e", 0.6339, 0, 0], ["Ba", "3f", 0.6697, 0, 0.5], ["Ba", "6g", 0.0313, 0.3347, 0.7361], ["Pt", "2c", 0, 0, 0.3458], ["Pt", "2d", "1/3", "2/3", 0.5912], ["Pt", "2d", "1/3", "2/3", 0.9001], ["O", "3f", 0.1484, 0, 0.5], ["O", "6g", 0.0069, 0.8329, 0.2215], ["O", "6g", 0.1718, 0.6497, 0.7458], ["O", "6g", 0.1754, 0.4897, 0.0251], ["O", "6g", 0.1764, 0.4938, 0.4664]], "relaxed_in": "r²SCAN", "starting_structure": "a calculated one from the Materials Project"}, "values": {"host_band_gap_eV": 3.67, "stable_charges": [0, -2], "further_charges_may_be_stable": true, "transition_levels": [{"charges": "0/-2", "above_valence_band_eV": 1.4, "below_conduction_band_eV": 2.28}], "formation_energy_with_fermi_level_at_valence_band_top_eV": {"0": 1.55, "-1": 2.97, "-2": 4.34}, "formation_energy_with_fermi_level_in_mid_gap_eV": 0.66, "growth_for_these_energies": {"favours_the_defect": "most", "chemical_potentials_from_elements_at_0_K_eV": {"O": -1.1}, "in_equilibrium_with": ["O₂ gas at 1000 K and 1 bar"]}, "opposite_growth": {"chemical_potentials_from_elements_at_0_K_eV": {"O": -1.5}, "in_equilibrium_with": ["solid Ba₄PtO₆ from the Materials Project", "solid Ba₂PtO₃ (structure by analogy)"], "adds_to_formation_energy_eV": 0.4}, "capture_of_a_carrier": {"charge_before": 0, "captures": "electron", "zero_phonon_line_eV": 2.25, "relaxation_energy_eV": null, "mean_phonon_energy_meV": null, "huang_rhys_factor": null, "classical_barrier_to_nonradiative_capture_eV": null, "emission_peak_if_radiative_eV": null, "emission_width_at_300_K_eV": null}}, "ground_state": {"method": "r²SCAN", "program": "our DFT code", "energy_above_hull_meV_per_atom": 0, "magnetic_order": "none"}, "notes_on_the_results": {"notes": ["Aligned by the mean electrostatic potential, HSE06's valence-band top lies 0.85 eV below r²SCAN's, and its conduction-band bottom 0.47 eV above r²SCAN's, whose gap is 2.35 eV with the supercell's settings. These values leave out spin–orbit coupling, which narrows the ground state's gap by 0.12 eV. Unless it is said below, a deep level stays put while those edges move, so its depth changes by that edge's shift.", "The formation energies and levels are from single points in our DFT code with r²SCAN, at the same k-point, on the structures that VASP relaxed: the perfect cell's and the defect's at charges of 0, −1 and −2, and also as the trapped hole distorts it. The elements' energies are our DFT code's too, as the chemical potentials are. The structures, the spins, the orbitals that decide which states count and the relaxation that follows a capture are VASP's. So are r²SCAN's own gap and band edges above, and the energy by which the perfect crystal traps a carrier, which therefore compares only roughly with the energies here.", "The level (0/−2) takes more than one electron at once, but there the charge −1 lies 0.03 eV higher, so near that a negative U isn't shown.", "At a charge of −2, it has 4 Ba at 2.35 to 2.77 Å and 2 O at 2.66 to 2.85 Å. At a charge of 0, it has 1 O at 1.49 Å.", "From its element at 0 K, whatever else that would form, it costs 1.10 eV less.", "At a charge of 0 the defect can capture an electron from the conduction-band bottom, which frees 2.25 eV. The energy that the atoms then give to phonons is uncertain, since before they move the captured carrier may lie partly in a band, so it isn't given, and nor is what follows from it. Any error in HSE06's gap passes into these energies. This capture is at the level (0/−1), 1.43 eV above the valence-band top and 2.25 eV below the conduction-band bottom. That isn't among the levels above, since the state at a charge of −1 misses being stable by 0.03 eV where it comes nearest. In that state, with one unpaired electron and 43% of the atoms' spin on one O, it has 4 Ba at 2.41 to 2.66 Å and 3 O at 2.55 to 2.92 Å. The electron is taken from its band's edge, though by this method it first traps itself in this crystal, by 1.12 eV, which would lower the zero-phonon line by as much.", "No run was made at a positive charge, since the search stops where PBEsol shows no level of the defect's own for more holes, so such a state isn't ruled out.", "O₂ is taken as no richer than at 1000 K and 1 bar, and all else is at 0 K. With the Fermi level less than 1.51 eV below the conduction-band bottom its energy is below zero, so it would form until it had pushed the Fermi level back.", "The remaining notes are on the crystal's structure and ground state.", "The ground state's band edges weren't searched for again with spin–orbit coupling, so its gap with that may be too wide."]}, "run_times": {"this_property": ["Our DFT code, r²SCAN single point, 6 runs: from 42 s (97 atoms, 1 k-point, charged cell) to 3.8 min (96 atoms, 1 k-point) on 4 vCPUs, summing to 11 min.", "Our DFT code, HSE06 single point with band energies (48 atoms, 18 k-points, bands at 1 k-point): 6.2 min on 32 vCPUs (AMD EPYC).", "Our DFT code, r²SCAN single point with band energies (48 atoms, 36 k-points, bands at 4 k-points): 20 s on 16 vCPUs (AMD EPYC).", "Our DFT code, r²SCAN DFPT Γ-point phonons, permittivity and Born charges with their ground state (48 atoms, 3×3×3 k-mesh, further k-points of its own for the field's response): 7.3 min on 16 vCPUs (AMD EPYC).", "pydefect, finite-size charge corrections, 20 runs: 2 to 9 s each on 4 vCPUs, summing to 70 s.", "Our DFT code, r²SCAN single point with band energies (48 atoms, 36 k-points, bands at 12 k-points): 4.2 min on 4 vCPUs (Intel Xeon).", "Its runs, timed or not, include those on the perfect crystal, and any on an element, but not those behind its hull of competing phases."]}}